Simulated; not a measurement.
{"formula": "Co3Mn5O16", "space_group": "Cm", "property": "band gap", "method": {"name": "HSE06, without phonons or spin–orbit coupling", "program": "dft", "known_error": "In our tests on 44 magnetic insulators of 3d metals, HSE06 missed the measured gap, mostly an edge of absorption, by 0.7 eV on average, and was usually too wide."}, "notes": ["The least direct gap is taken within one spin.", "Coordinates of k are in the reciprocal axes of the conventional cell.", "The remaining notes are on the crystal's structure and ground state.", "r²SCAN+U can choose the wrong magnetic order, or give one to a crystal that really has none."], "structure": {"cell": {"a": 9.689, "b": 5.611, "c": 8.643, "beta": 90.84}, "sites": [["Co", "2a", 0, 0, 0], ["Co", "4b", 0.0829, 0.2509, 0.4989], ["Mn", "2a", 0.3337, 0, 0.4943], ["Mn", "2a", 0.5001, 0, 0.224], ["Mn", "2a", 0.8333, 0, 0.7216], ["Mn", "4b", 0.2505, 0.2509, 0.9951], ["O", "2a", 0.0016, 0, 0.6021], ["O", "2a", 0.1652, 0, 0.3876], ["O", "2a", 0.1658, 0, 0.8871], ["O", "2a", 0.334, 0, 0.1081], ["O", "2a", 0.4996, 0, 0.6076], ["O", "2a", 0.6467, 0, 0.3727], ["O", "2a", 0.6858, 0, 0.8638], ["O", "2a", 0.8329, 0, 0.1076], ["O", "4b", 0.0827, 0.2486, 0.1058], ["O", "4b", 0.2488, 0.2503, 0.6059], ["O", "4b", 0.409, 0.2814, 0.8679], ["O", "4b", 0.428, 0.2224, 0.3668]], "relaxed_in": "r²SCAN+U (U = 2.3 eV on Co and 1.7 eV on Mn)", "starting_structure": "a calculated one from the Materials Project"}, "values": {"band_gap_eV": 2.49, "gap_type": "indirect", "valence_top_at": "zone-boundary point k = (1, 0, 0)", "conduction_bottom_at": "zone-boundary point k = (0, 0, 0.5)", "least_direct_gap_eV": 2.56, "least_direct_gap_at": "zone-boundary point k = (1, 0, 0)", "sizes_of_the_largest_moments_within_atomic_spheres_μB": {"Mn": 2.68, "Co": 0.93, "O": 0.11}}, "ground_state": {"method": "r²SCAN+U", "program": "dft", "energy_above_hull_meV_per_atom": 99, "band_gap_eV": 1.33, "magnetic_order": "ferrimagnetic"}, "notes_on_the_results": {"notes": ["Both edges belong to the majority spin."]}, "run_times": {"this_property": ["HSE06 single point with band energies (24 atoms, 36 k-points, bands at 3 k-points, spin-polarised): 2.0 min on 16 vCPUs (AMD EPYC)."]}}